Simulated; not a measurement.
{"formula": "SbSeI", "space_group": "Pnma", "property": "relaxed structure and ground state", "method": {"name": "revTPSS", "program": "VASP 6.6.1", "in_general": "The crystal is relaxed with density functional theory in VASP, a plane-wave PAW code, using revTPSS, a meta-GGA functional, with spin. DFT starts from a learned potential's guess (PET-MAD or PET-OMat) where that lies near the starting structure, and from the starting structure too where the guess goes far. A few collinear magnetic orders are tried wherever a moment survives, and the relaxation keeps the starting symmetry unless such an order lowers it. All this is at 0 K, for perfectly ordered crystals, without zero-point energy, spin–orbit coupling, a Hubbard U or long-range dispersion forces. VASP gives the energies, forces and stresses, and our own optimiser moves the atoms and the cell, with the stress corrected for the finite cutoff.", "caveats": ["Spin–orbit coupling, which is left out, may narrow this gap. In our tests on 207 iodides, pooled over methods from PBE and r²SCAN to hybrids and G₀W₀, it took 0.2 eV off the gap in the median, and up to 0.5.", "In our tests this functional took one or more elements, which it isn't run on, to energies that seem too low by over 0.1 eV per atom. A compound could do the same."]}, "values": {"volume_Å3_per_atom": 32.14, "density_g_per_cm3": 5.64, "formation_energy_eV_per_atom": -0.352, "band_gap_eV": 1.44, "least_direct_gap_eV": 1.48, "magnetic_order": "none"}, "structure": {"cell": {"a": 8.763, "b": 4.124, "c": 10.671}, "sites": [["Sb", "4c", 0.1162, 0.25, 0.128], ["Se", "4c", 0.3335, 0.25, 0.4549], ["I", "4c", 0.0243, 0.25, 0.6801]], "relaxed_in": "revTPSS", "starting_structure": "a measured one from the Crystallography Open Database", "before_relaxation": {"space_group": "Pnma", "cell": {"a": 8.698, "b": 4.127, "c": 10.412}, "sites": [["Sb", "4c", 0.1183, 0.25, 0.1285], ["Se", "4c", 0.3346, 0.25, 0.4518], ["I", "4c", 0.0156, 0.25, 0.6735]]}}, "measured": ["Measured at an unlisted temperature: a = 8.698 Å, b = 4.127 Å and c = 10.412 Å (Ibanez et al., Journal of Solid State Chemistry, 1983; COD 1008204). The relaxed volume is 3.2% larger. In the measured cell, the relaxed fractional coordinates put every atom within 0.11 Å of its measured place."], "notes_on_the_results": {"notes": ["Relaxed SbSeI: space group Pnma, 12 atoms in the primitive cell, 32.14 Å³ per atom, 5.64 g/cm³", "Neighbours: Sb has 3 Se (1 at 2.63 and 2 at 2.80 Å) and 2 I at 3.16 Å. Se has 3 Sb (1 at 2.63 and 2 at 2.80 Å). I has 2 Sb at 3.16 Å (82° apart). The shortest Sb–Sb distance is 3.98 Å.", "The strongest bonds, judged by their lengths, form chains, and the shortest contact between those is Se–I at 3.62 Å.", "Formation energy: −0.352 eV per atom, from rhombohedral Sb (space group R-3m), trigonal Se (space group P3_121) and solid I₂ (space group Cmce).", "Magnetism: no moments survive from a start with parallel spins.", "Band gap (revTPSS): 1.44 eV, indirect, from a point near k = (0.33, 0, 0) to a point near k = (0.38, 0, 0.42). At their nearest, the two edges' k-points lie 0.25 Å⁻¹ apart. The least direct gap is 1.48 eV, at a point near k = (0.22, 0, 0.33). Spin–orbit coupling, which is left out, may narrow this gap. In our tests on 207 iodides, pooled over methods from PBE and r²SCAN to hybrids and G₀W₀, it took 0.2 eV off the gap in the median, and up to 0.5. Here k is in the reciprocal axes of the conventional cell."]}, "run_times": {"this_calculation": ["VASP, revTPSS single point (12 atoms, 12 k-points, spin-polarised, light settings): 6.6 min on 4 vCPUs (Intel Xeon).", "The learned potential PET-OMat, finite-difference Hessian to precondition DFT's relaxation, 2 runs (12 atoms): 9 to 12 s each on 4 vCPUs.", "VASP, revTPSS relaxation (12 atoms, 12 k-points, 5 steps): 21 min on 4 vCPUs (AMD EPYC).", "VASP, revTPSS relaxation (12 atoms, 60 k-points, 4 steps): 8.1 min on 16 vCPUs (Intel Xeon).", "VASP, revTPSS single point with band energies (12 atoms, 36 k-points, bands at 128 k-points): 17 min on 16 vCPUs (AMD EPYC).", "Together these used 8.6 vCPU-hours."]}}